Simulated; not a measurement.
{"molecule": "RhCp(N2)", "what": "How (cyclopentadienyl)(dinitrogen)rhodium ionises, takes up an electron and breaks into ions, in the gas", "formula": "C5H5N2Rh", "ligands": {"Cp": "cyclopentadienyl", "N2": "dinitrogen"}, "about": "Each species is calculated as one molecule in vacuum, in its lowest form found. Molecules are chosen to fill series, and some have never been made.", "series": ["The ions of MCp(N2), in the gas", "The ions of RhCpL (L neutral), in the gas", "Ions by the loss of Cp from MCp(N2), in the gas", "Ions by the loss of Cp from RhCpL (L neutral), in the gas", "Ions by the loss of N2 from MCp(N2), in the gas", "Ions by the loss of L from RhCpL (L neutral), in the gas"], "method": {"program": "PySCF 2.15.1, with density fitting. Our own code converges most of its orbitals, by direct minimisation, moves the atoms, and does some of its sums in a faster order.", "structures": "Relaxed in ωB97X-D3(BJ) and def2-TZVP (def2-SVP on C and H past 12 atoms), with core potentials beyond Kr, and with diffuse s and p functions for an anion. Differences of its forces gave the harmonic vibrations. Hirshfeld's charges and spins rest on spherical, spin-restricted Hartree–Fock atoms in their ground configurations, with fractional fillings.", "search": "A neutral's shapes, conformers and spins were searched with the learned potential OrbMol-v2, and then with DFT. Each ion was relaxed in its likely spins, first in def2-SVP, from the neutral's structure, from forms that the potential proposed and, with up to 8 atoms, from stretched and bent ones. It's the lowest form that any start reached, even if its bonds changed. Other isomers weren't searched for, and may lie lower.", "energies": "Differences of single points on those structures, with all electrons and scalar relativity (X2C), in x2c-TZVPPall with diffuse s, p and d functions (on H, x2c-TZVPall with a diffuse s). Each electronic state is the lowest found in ωB97X-D3(BJ), and the other methods start from it. Open shells are unrestricted, and so is a singlet where that was found to lower it. The main method is ωB97M-V, whose VV10 term is added after convergence, and B2GP-PLYP is a double hybrid. Each species has the spin that is lowest in ωB97M-V, unless all three other functionals put another lower. PBE0, and r²SCAN more so, tend to spread a hole or an extra electron too widely, which makes such ions too stable. An anion counts only if it holds its electron, in ωB97M-V and at its own structure, since the energy of one that doesn't depends on the basis.", "CCSD(T)": "On BHandHLYP's determinant of the same state, in x2c-QZVPPall with diffuse s to f functions (on H, x2c-TZVPPall with diffuse s and p). The empty orbitals are cut to the natural ones with fillings over about 10⁻⁴, and MP2 adds the rest. The valence is correlated, with the outer core of groups 1 to 12 and the filled d shell of groups 13 and 14. It isn't extrapolated to a complete basis.", "shared_terms": "Every method's value includes the same spin–orbit shift, from two-component X2C with Boettger's screening, in a split-valence basis, with 30% exact and 70% non-collinear Slater exchange, whose spin part is scaled where a transition metal's spin would otherwise change. In tests that scaling itself lowered a state by up to 0.14 eV (2% of an ionisation energy), and which states had it isn't recorded. The shift can also miss much of a degenerate level's lowering, which matters most in small radicals of heavy metals. Adiabatic values and thresholds are for 0 K, with the same unscaled zero-point energies. Vertical ones have none. An affinity is positive where the anion lies below the neutral.", "neutrals_whose_search_was_refined_in_PBE0-D3(BJ)_in_dft": ["RhCp(N2)", "Cp", "RhCp", "N2"]}, "checks_against_measurements": ["On 24 measured vertical ionisation energies of transition metals' compounds (d⁰ and d¹⁰ halides and oxides, metallocenes and two carbonyls), ωB97M-V is off by a mean of 0.22 eV (2.3%), which passes the limit of 5% that was set beforehand, as do its trends. It had no case like this one, so this counts as unchecked.", "On 23 measured adiabatic ionisation energies of transition metals' compounds (small oxides, carbonyls, Cp compounds and three monofluorides), ωB97M-V is off by a mean of 0.22 eV (2.9%), which passes the limit of 5% that was set beforehand, as do its trends. It had no case like this one, so this counts as unchecked.", "On 36 measured adiabatic electron affinities of transition metals' compounds (mostly oxides and carbonyls, with only two halides), ωB97M-V is off by a mean of 0.20 eV (9.8%), which passes the limit of 12% that was set beforehand, as do its trends. It had no case like this one, so this counts as unchecked.", "On 14 measured vertical detachment energies (two thirds of them of metal halides' closed-shell anions), ωB97M-V is off by a mean of 0.13 eV (2.7%), but that is too few to judge. It gave no value for 1 more. Its mean signed error is -2.0%, and its largest is 0.22 eV. Its differences between related molecules are 17% off, and 5 of the 5 that are clearly not zero have the right sign. The other methods' mean errors are PBE0-D3(BJ) 11.1% on 14, r²SCAN-D4 15.0% on 14, B2GP-PLYP-D3(BJ) 5.4% on 14, CCSD(T) 1.2% on 14.", "On 16 measured thresholds of dissociative ionisation (of halomethanes, three hydrides and three carbonyls), ωB97M-V is off by a mean of 0.25 eV (2.1%), which passes the limit of 3% that was set beforehand, as do its trends. It had no case like this one, so this counts as unchecked.", "Vertical affinities and the other thresholds have no check of their own."], "check_of_the_search": "120 of these molecules, of up to 25 atoms, were drawn at random and calculated again from other starts, with twice the search. Of 63 main-group ones, 59 kept their ionisation energies and adiabatic affinity within 0.05 eV (about 0.5% of an ionisation energy), and in 1 a value changed by over 0.2 eV or only one search found the ion. Of 57 with a transition metal, 54 kept their ionisation energies and adiabatic affinity within 0.05 eV (about 0.5% of an ionisation energy), and in none a value changed by over 0.2 eV or only one search found the ion.", "check_in_a_second_code": "Psi4 1.11 repeated ωB97M-V's single points for 56 small molecules drawn at random, from its own first guess and with no search for the electronic state. Of 99 adiabatic ionisation energies and affinities, 88 agree within 0.02 eV (about 0.2% of an ionisation energy, or 1% of an affinity), and 9 differ by over 0.1 eV. In 8 of those Psi4's total energies are the higher, as they would be if it stopped in a higher state. The median difference is 0.3 meV. ", "doubts": ["Some of these results are doubtful; see the notes after them."], "ionisation": {"vertical_ionisation_energy": {"eV": {"ωB97M-V": 6.68, "PBE0-D3(BJ)": 6.78, "r²SCAN-D4": 6.85, "B2GP-PLYP-D3(BJ)": 6.7, "CCSD(T)": 6.66}, "agreement": "They agree on its sign, and span 0.19 eV (3% of ωB97M-V's).", "of_which_eV": {"spin–orbit": -0.01}}, "adiabatic_ionisation_energy": {"eV": {"ωB97M-V": 6.42, "PBE0-D3(BJ)": 6.53, "r²SCAN-D4": 6.64, "B2GP-PLYP-D3(BJ)": 6.37, "CCSD(T)": 6.41}, "agreement": "They agree on its sign, and span 0.27 eV (4% of ωB97M-V's).", "of_which_eV": {"zero-point": 0.03, "spin–orbit": 0.0}}, "the_ion's_relaxation_from_the_neutral's_structure_in_ωB97M-V_eV": -0.3, "the_orbital_that_is_emptied_in_ωB97M-V": {"percent_on": {"Rh 4d": 42, "C 2p": 38, "Rh 5s": 13}, "rms_radius_Å": 1.9, "without_that_electron_it_is_a": "doublet"}}, "attachment": {"vertical_electron_affinity": {"eV": {"ωB97M-V": 0.79, "PBE0-D3(BJ)": 0.83, "r²SCAN-D4": 0.96, "B2GP-PLYP-D3(BJ)": 1.14, "CCSD(T)": 0.96}, "agreement": "They agree on its sign, and span 0.35 eV (44% of ωB97M-V's).", "of_which_eV": {"spin–orbit": 0.0}}, "adiabatic_electron_affinity": {"eV": {"ωB97M-V": 1.04, "PBE0-D3(BJ)": 1.15, "r²SCAN-D4": 1.32, "B2GP-PLYP-D3(BJ)": 1.41, "CCSD(T)": 1.28}, "agreement": "They agree on its sign, and span 0.37 eV (36% of ωB97M-V's).", "of_which_eV": {"zero-point": 0.05, "spin–orbit": 0.0}}, "anion's_vertical_detachment_energy": {"eV": {"ωB97M-V": 1.3, "PBE0-D3(BJ)": 1.32, "r²SCAN-D4": 1.41, "B2GP-PLYP-D3(BJ)": 1.61, "CCSD(T)": 1.48}, "agreement": "They agree on its sign, and span 0.31 eV (24% of ωB97M-V's).", "of_which_eV": {"spin–orbit": 0.0}}, "the_ion's_relaxation_from_the_neutral's_structure_in_ωB97M-V_eV": -0.2, "the_extra_electron's_orbital_in_the_relaxed_anion_in_ωB97M-V": {"percent_on": {"Rh 4d": 61, "C 2p": 24, "N 2p": 13}, "rms_radius_Å": 1.9, "without_that_electron_it_is_a": "triplet"}}, "breaking": {"a_threshold_is": "The least energy that an electron has to bring, for two parts at rest in their lowest forms. An ion can appear later than that, since no barrier or rate of breaking is calculated, and attachment happens only at the molecule's resonances, which aren't calculated either. A negative threshold means that the step gives out energy. To break a bond into neutrals or an ion pair, an electron usually has to excite the molecule first, which can take several eV more than the energy given. Only the breaks that are listed were calculated, and another, such as one within a ligand or the loss of H2 or HX, may need less.", "breaks": [{"parts": [{"species": "Rh(N2)", "name": "(dinitrogen)rhodium", "spins": {"Rh(N2)": "doublet", "Rh(N2)⁺": "triplet", "Rh(N2)⁻": "singlet"}, "in_ωB97M-V_eV": {"adiabatic ionisation energy": 7.2, "adiabatic electron affinity": 0.45}}, {"species": "Cp", "name": "cyclopentadienyl radical", "spins": {"Cp": "doublet", "Cp⁺": "triplet", "Cp⁻": "singlet"}, "in_ωB97M-V_eV": {"adiabatic ionisation energy": 8.32, "adiabatic electron affinity": 1.78}}], "thresholds": [{"bond dissociation energy at 0 K": "RhCp(N2) → Rh(N2) + Cp", "eV": {"ωB97M-V": 2.97, "PBE0-D3(BJ)": 3.12, "r²SCAN-D4": 3.3, "B2GP-PLYP-D3(BJ)": 3.16, "CCSD(T)": 3.34}, "agreement": "They agree on its sign, and span 0.37 eV (12% of ωB97M-V's).", "of_which_eV": {"zero-point": -0.16, "spin–orbit": -0.06}}, {"dissociative ionisation": "e⁻ + RhCp(N2) → Rh(N2)⁺ + Cp + 2 e⁻", "eV": {"ωB97M-V": 10.17, "PBE0-D3(BJ)": 10.48, "r²SCAN-D4": 10.87, "B2GP-PLYP-D3(BJ)": 10.57, "CCSD(T)": 10.66}, "agreement": "They agree on its sign, and span 0.70 eV (7% of ωB97M-V's).", "of_which_eV": {"zero-point": -0.16, "spin–orbit": -0.05}, "dissociation_energy_of_RhCp(N2)⁺_into_these_in_ωB97M-V_eV": 3.75}, {"dissociative ionisation": "e⁻ + RhCp(N2) → Rh(N2) + Cp⁺ + 2 e⁻", "eV": {"ωB97M-V": 11.29, "PBE0-D3(BJ)": 11.36, "r²SCAN-D4": 11.5, "B2GP-PLYP-D3(BJ)": 11.35, "CCSD(T)": 11.74}, "agreement": "They agree on its sign, and span 0.45 eV (4% of ωB97M-V's).", "of_which_eV": {"zero-point": -0.08, "spin–orbit": -0.06}, "dissociation_energy_of_RhCp(N2)⁺_into_these_in_ωB97M-V_eV": 4.87}, {"dissociative attachment": "e⁻ + RhCp(N2) → Rh(N2)⁻ + Cp", "eV": {"ωB97M-V": 2.52, "PBE0-D3(BJ)": 2.24, "r²SCAN-D4": 2.08, "B2GP-PLYP-D3(BJ)": 1.96, "CCSD(T)": 2.21}, "agreement": "They agree on its sign, and span 0.56 eV (22% of ωB97M-V's).", "of_which_eV": {"zero-point": -0.15, "spin–orbit": 0.01}, "dissociation_energy_of_RhCp(N2)⁻_into_these_in_ωB97M-V_eV": 3.56}, {"dissociative attachment": "e⁻ + RhCp(N2) → Rh(N2) + Cp⁻", "eV": {"ωB97M-V": 1.19, "PBE0-D3(BJ)": 1.39, "r²SCAN-D4": 1.61, "B2GP-PLYP-D3(BJ)": 1.33, "CCSD(T)": 1.53}, "agreement": "They agree on its sign, and span 0.42 eV (35% of ωB97M-V's).", "of_which_eV": {"zero-point": -0.15, "spin–orbit": -0.06}, "dissociation_energy_of_RhCp(N2)⁻_into_these_in_ωB97M-V_eV": 2.23}, {"ion pair": "e⁻ + RhCp(N2) → Rh(N2)⁺ + Cp⁻ + e⁻", "eV": {"ωB97M-V": 8.39, "PBE0-D3(BJ)": 8.75, "r²SCAN-D4": 9.18, "B2GP-PLYP-D3(BJ)": 8.74, "CCSD(T)": 8.84}, "agreement": "They agree on its sign, and span 0.79 eV (9% of ωB97M-V's).", "of_which_eV": {"zero-point": -0.16, "spin–orbit": -0.05}}]}, {"parts": [{"species": "RhCp", "name": "(cyclopentadienyl)rhodium", "spins": {"RhCp": "triplet", "RhCp⁺": "doublet", "RhCp⁻": "quartet"}, "in_ωB97M-V_eV": {"adiabatic ionisation energy": 6.57, "adiabatic electron affinity": 0.5}}, {"species": "N2", "name": "nitrogen", "spins": {"N2": "singlet", "N2⁺": "doublet"}, "in_ωB97M-V_eV": {"adiabatic ionisation energy": 15.95}, "notes": ["No form of N2⁻ was found that holds its electron and lies less than 1 eV above N2, in ωB97X-D3(BJ) and without zero-point energy."]}], "thresholds": [{"bond dissociation energy at 0 K": "RhCp(N2) → RhCp + N2", "eV": {"ωB97M-V": 0.64, "PBE0-D3(BJ)": 0.92, "r²SCAN-D4": 1.21, "B2GP-PLYP-D3(BJ)": 0.92, "CCSD(T)": 0.86}, "agreement": "They agree on its sign, and span 0.57 eV (89% of ωB97M-V's).", "of_which_eV": {"zero-point": -0.07, "spin–orbit": 0.0}}, {"dissociative ionisation": "e⁻ + RhCp(N2) → RhCp⁺ + N2 + 2 e⁻", "eV": {"ωB97M-V": 7.2, "PBE0-D3(BJ)": 7.46, "r²SCAN-D4": 7.7, "B2GP-PLYP-D3(BJ)": 7.34, "CCSD(T)": 7.31}, "agreement": "They agree on its sign, and span 0.50 eV (7% of ωB97M-V's).", "of_which_eV": {"zero-point": -0.07, "spin–orbit": -0.01}, "dissociation_energy_of_RhCp(N2)⁺_into_these_in_ωB97M-V_eV": 0.79}, {"dissociative ionisation": "e⁻ + RhCp(N2) → RhCp + N2⁺ + 2 e⁻", "eV": {"ωB97M-V": 16.59, "PBE0-D3(BJ)": 16.65, "r²SCAN-D4": 16.77, "B2GP-PLYP-D3(BJ)": 16.48, "CCSD(T)": 16.4}, "agreement": "They agree on its sign, and span 0.37 eV (2% of ωB97M-V's).", "of_which_eV": {"zero-point": -0.08, "spin–orbit": 0.0}, "dissociation_energy_of_RhCp(N2)⁺_into_these_in_ωB97M-V_eV": 10.18}, {"dissociative attachment": "e⁻ + RhCp(N2) → RhCp⁻ + N2", "eV": {"ωB97M-V": 0.13, "PBE0-D3(BJ)": 0.29, "r²SCAN-D4": 0.43, "B2GP-PLYP-D3(BJ)": 0.29, "CCSD(T)": 0.1}, "agreement": "They agree on its sign, and span 0.33 eV (254% of ωB97M-V's).", "of_which_eV": {"zero-point": -0.1, "spin–orbit": 0.0}, "dissociation_energy_of_RhCp(N2)⁻_into_these_in_ωB97M-V_eV": 1.17}, {"ion pair": "e⁻ + RhCp(N2) → RhCp⁻ + N2⁺ + e⁻", "eV": {"ωB97M-V": 16.09, "PBE0-D3(BJ)": 16.02, "r²SCAN-D4": 15.99, "B2GP-PLYP-D3(BJ)": 15.86, "CCSD(T)": 15.64}, "agreement": "They agree on its sign, and span 0.45 eV (3% of ωB97M-V's).", "of_which_eV": {"zero-point": -0.1, "spin–orbit": 0.0}}]}], "notes": ["In ωB97M-V the lowest dissociative ionisation here is e⁻ + RhCp(N2) → RhCp⁺ + N2 + 2 e⁻, at 7.20 eV. It's the lowest in the other methods too.", "In ωB97M-V the lowest dissociative attachment here is e⁻ + RhCp(N2) → RhCp⁻ + N2, at 0.13 eV. It's the lowest in the other methods too."]}, "structures": [{"species": "RhCp(N2)", "spin": "triplet", "⟨S²⟩_in_ωB97M-V": 2.01, "spins_relaxed": ["singlet", "triplet"], "electronic_energies_of_other_low_spins_over_this_one_eV": {"singlet": {"ωB97M-V": 0.11, "PBE0-D3(BJ)": 0.12, "r²SCAN-D4": 0.12, "B2GP-PLYP-D3(BJ)": 0.08, "note": "This is a mixture of spins (⟨S²⟩ is 0.61 in ωB97M-V), so the pure singlet's gap may differ much."}}, "in_ωB97X-D3(BJ)": {"parts": [{"part": "Rh", "count": 1, "Hirshfeld_charge_e": 0.19, "Hirshfeld_spin": 1.5}, {"part": "Cp", "count": 1, "distances_Å": {"Rh–C": [2.213, 2.255, 2.255, 2.318, 2.319]}, "Hirshfeld_charge_e": -0.18, "Hirshfeld_spin": 0.4}, {"part": "N2", "count": 1, "distances_Å": {"Rh–N": 2.014}, "Hirshfeld_charge_e": -0.02, "Hirshfeld_spin": 0.11}], "angles_degrees": {"Cp–Rh–N": [141]}, "zero_point_energy_eV": 2.494, "atoms_Å": "Rh 0.000 0.000 0.000; C -1.175 1.019 -1.633; C -1.024 1.894 -0.509; C 0.370 2.192 -0.376; C 1.071 1.500 -1.406; C 0.118 0.776 -2.182; H -2.117 0.626 -2.017; H -1.831 2.312 0.092; H 0.815 2.852 0.369; H 2.148 1.525 -1.573; H 0.337 0.150 -3.046; N 1.037 -1.700 0.301; N 1.649 -2.607 0.386"}}, {"species": "RhCp(N2)⁺", "spin": "doublet", "⟨S²⟩_in_ωB97M-V": 0.76, "spins_relaxed": ["doublet", "quartet"], "starts_relaxed": {"by the learned potential": 28, "by DFT": 3}, "in_ωB97X-D3(BJ)": {"parts": [{"part": "Rh", "count": 1, "Hirshfeld_charge_e": 0.49, "Hirshfeld_spin": 0.69}, {"part": "Cp", "count": 1, "distances_Å": {"Rh–C": [2.147, 2.147, 2.15, 2.226, 2.227]}, "Hirshfeld_charge_e": 0.37, "Hirshfeld_spin": 0.27}, {"part": "N2", "count": 1, "distances_Å": {"Rh–N": 2.077}, "Hirshfeld_charge_e": 0.14, "Hirshfeld_spin": 0.04}], "angles_degrees": {"Cp–Rh–N": [134]}, "zero_point_energy_eV": 2.522, "atoms_Å": "Rh 0.000 0.000 0.000; C -1.150 0.948 -1.655; C -0.958 1.843 -0.545; C 0.441 2.143 -0.409; C 1.129 1.286 -1.296; C 0.135 0.541 -2.076; H -2.105 0.579 -2.029; H -1.759 2.291 0.046; H 0.888 2.827 0.314; H 2.211 1.213 -1.417; H 0.360 -0.175 -2.868; N 1.164 -1.713 0.168; N 1.791 -2.603 0.223"}}, {"species": "RhCp(N2)⁻", "spin": "doublet", "⟨S²⟩_in_ωB97M-V": 0.76, "spins_relaxed": ["doublet", "quartet"], "starts_relaxed": {"by the learned potential": 24, "by DFT": 3}, "in_ωB97X-D3(BJ)": {"parts": [{"part": "Rh", "count": 1, "Hirshfeld_charge_e": -0.01, "Hirshfeld_spin": 0.84}, {"part": "Cp", "count": 1, "distances_Å": {"Rh–C": [2.286, 2.363, 2.364, 2.409, 2.411]}, "Hirshfeld_charge_e": -0.66, "Hirshfeld_spin": 0.13}, {"part": "N2", "count": 1, "distances_Å": {"Rh–N": 1.869}, "Hirshfeld_charge_e": -0.33, "Hirshfeld_spin": 0.03}], "angles_degrees": {"Cp–Rh–N": [152]}, "zero_point_energy_eV": 2.443, "atoms_Å": "Rh 0.000 0.000 0.000; C 0.762 1.380 -1.821; C -0.509 0.844 -2.200; C -1.486 1.318 -1.283; C -0.806 2.117 -0.308; C 0.579 2.191 -0.668; H 1.708 1.203 -2.336; H -0.696 0.187 -3.052; H -2.556 1.109 -1.312; H -1.278 2.653 0.518; H 1.351 2.761 -0.148; N 0.617 -1.722 0.384; N 0.977 -2.750 0.642"}}], "notes_on_the_results": {"doubts": ["ωB97M-V is 0.49 eV from CCSD(T) for e⁻ + RhCp(N2) → Rh(N2)⁺ + Cp + 2 e⁻ (and over 0.35 eV for 4 more thresholds), so the main value is unsure.", "CCSD(T) is unsure, since its triples move it by 0.76 eV for e⁻ + RhCp(N2) → Rh(N2)⁺ + Cp + 2 e⁻ (and over 0.6 eV for 1 more threshold).", "The singlet of RhCp(N2) lies too close to its triplet to be sure of its spin.", "In the reference determinant of B2GP-PLYP-D3(BJ), RhCp(N2)⁺ at the neutral's structure is a mixture of spins (⟨S²⟩ is 0.92, against 0.75 for a pure doublet), which makes B2GP-PLYP-D3(BJ) less sure."]}, "run_times": ["ωB97X-D3(BJ) relaxations of a neutral species, with its vibrations, and its single points in four functionals and with spin–orbit coupling, and its ions at that structure, its Hartree–Fock orbitals and its dipole in small fields, in PySCF, 2 runs (11 to 13 atoms): 1,180 to 1,481 s each on 8 vCPUs (AMD EPYC).", "CCSD(T) in a quadruple-zeta basis, in PySCF, 6 runs (13 atoms): 3,886 to 8,576 s each on 32 vCPUs (AMD EPYC).", "search over the ions' shapes, conformers and spins, with the learned potential OrbMol-v2, 4 runs (3 to 13 atoms): 28 to 88 s each on 4 vCPUs (AMD EPYC).", "ωB97X-D3(BJ) relaxations of a cation, with its vibrations, and its single points in four functionals and with spin–orbit coupling, in PySCF, 2 runs (11 to 13 atoms): 581 to 832 s each on 8 vCPUs (AMD EPYC).", "ωB97X-D3(BJ) relaxations of an anion, with its vibrations, and its single points in four functionals and with spin–orbit coupling, in PySCF, 2 runs (11 to 13 atoms): 953 to 1,202 s each on 8 vCPUs (AMD EPYC).", "search over shapes, conformers and spins, with the learned potential OrbMol-v2 (3 atoms): 16 s on 4 vCPUs (AMD EPYC).", "ωB97X-D3(BJ) relaxations of a neutral species, with its vibrations, and its single points in four functionals and with spin–orbit coupling, and its ions at that structure, its Hartree–Fock orbitals and its dipole in small fields, in PySCF, 3 runs (2 to 10 atoms): 27 to 605 s each on 4 vCPUs (AMD EPYC).", "CCSD(T) in a quadruple-zeta basis, in PySCF, 9 runs (3 to 10 atoms): 80 to 487 s each on 8 vCPUs (AMD EPYC, Intel Xeon).", "ωB97X-D3(BJ) relaxations of a cation, with its vibrations, and its single points in four functionals and with spin–orbit coupling, in PySCF, 3 runs (2 to 10 atoms): 27 to 537 s each on 4 vCPUs (AMD EPYC).", "ωB97X-D3(BJ) relaxations of an anion, with its vibrations, and its single points in four functionals and with spin–orbit coupling, in PySCF, 2 runs (3 to 10 atoms): 441 to 557 s each on 4 vCPUs (AMD EPYC).", "CCSD(T) in a quadruple-zeta basis, in PySCF, 6 runs (11 atoms): 1,534 to 3,891 s each on 16 vCPUs (AMD EPYC, Intel Xeon).", "CCSD(T) in a quadruple-zeta basis, in PySCF, 2 runs (2 atoms): 12 to 13 s each on 4 vCPUs (AMD EPYC).", "ωB97X-D3(BJ) relaxations of an anion, in PySCF (2 atoms): 14 s on 4 vCPUs (AMD EPYC)."]}